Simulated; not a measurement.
{"formula": "AuInSe2", "space_group": "C2", "property": "refractive index and optical absorption", "method": {"name": "r²SCAN+rVV10 by independent particles, moved to HSE06's gap, without excitons, local fields, phonons or spin–orbit coupling", "program": "dft", "known_error": "In our tests on 54 crystals with direct gaps over 1.2 eV, it missed the refractive index measured below the gap by 3% on average, while Abbe numbers were about a quarter too high, and absorption near the edge was often only half the measured."}, "notes": ["If p, d or f levels of Au form a band edge, spin–orbit coupling mixes them, which can shrink the spread between polarisations.", "The onsets share the error of HSE06's gap. In our tests on 150 semiconductors to which it gave 1 to 4 eV, HSE06 missed the measured gap by 0.3 eV on average, and was up to about 1 eV too narrow in ionic ones.", "Coordinates of k are in the reciprocal axes of the conventional cell.", "The remaining notes are on the crystal's structure and ground state.", "The gap in r²SCAN+rVV10 is typically 20 to 30% too narrow, by our tests."], "caution": "Some of these results are doubtful; see the notes after them.", "values": {"refractive_index_at_long_wavelengths": 2.85, "electronic_permittivity": 8.11, "refractive_index_at_589_nm": 3.22, "refractive_index_at_589_nm_by_polarisation": {"at 18° from a": 3.04, "along b": 3.13, "at 17° from c": 3.48}, "birefringence_at_long_wavelengths": 0.322, "birefringence_at_589_nm": 0.435, "abbe_number": null, "onset_of_direct_absorption_at_1_per_μm_eV": 2.44, "onset_above_band_gap_eV": 0.21, "onset_of_direct_absorption_at_10_per_μm_eV": 2.71, "direct_absorption_at_589_nm_per_μm": 0, "efficiency_of_an_ideal_solar_cell_0.5_μm_thick_by_direct_absorption_percent": 12.0}, "structure": {"cell": {"a": 5.088, "b": 6.443, "c": 6.415, "beta": 91.48}, "sites": [["Au", "2a", 0, 0, 0], ["In", "2b", 0, 0.7433, 0.5], ["Se", "4c", 0.1688, 0.4384, 0.2577]], "relaxed_in": "r²SCAN+rVV10", "starting_structure": "a calculated one from the Alexandria database"}, "ground_state": {"method": "r²SCAN+rVV10", "program": "dft", "energy_above_hull_meV_per_atom": 64, "magnetic_order": "none"}, "notes_on_the_results": {"notes": ["Every transition is moved up by 0.44 eV, which makes the least direct gap 2.43 eV, as in HSE06. The band gap in HSE06 is 2.23 eV, and without phonons nothing is absorbed between the two.", "The transition across r²SCAN+rVV10's least direct gap, at a point near k = (0.06, 0, 0.04), is allowed: its Kane energy 2|p|²/m is 1.97 eV, as a mean over polarisations.", "Some polarisation reaches 1 per μm at 2.43 eV, and at 2.55 eV all of them do, a spread of 0.12 eV. The first polarisation lies at 14° from c and the last along a, 75° apart.", "Up to 9 eV, the mean ε₂, smoothed by 0.1 eV, has a peak of 11 at 4.3 eV.", "The mean index rises by 0.5887 from 656 to 486 nm, for an Abbe number of 3.8, which doesn't count, since the crystal absorbs at or near those wavelengths.", "Sunlight (AM1.5G) offers 10.0 mA/cm² above the band gap of 2.23 eV, of which a film 500 nm thick on a mirror, with no reflection at its front, absorbs 6.8 by direct transitions. With only the radiative loss of a perfect absorber with that gap, a film's efficiency would be 12.0%.", "Spin–orbit coupling, which is left out, narrows the least direct gap by 0.07 eV, and may move the onsets by as much.", "The remaining notes are on the crystal's structure and ground state.", "Another structure of this formula, one from OQMD in space group I-42m, lies 49 meV per atom below the crystal."]}, "run_times": {"this_property": ["HSE06 single point with band energies (4 atoms, 108 k-points, bands at 4 k-points): 17 s on 16 vCPUs (Intel Xeon).", "r²SCAN+rVV10 single point with independent-particle optics (4 atoms, 144 k-points, 72-point k-mesh for the optics, 52 bands, k·p interpolation between the k-points): 34 s on 4 vCPUs (Intel Xeon).", "r²SCAN+rVV10 single point with independent-particle optics (4 atoms, 144 k-points, 1 k-point for the optics, 8 empty bands): 22 s on 4 vCPUs (Intel Xeon).", "Together these used 8.3 vCPU-minutes."]}}